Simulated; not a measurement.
{"formula": "Ag2ClF2", "space_group": "Fddd", "property": "band gap", "method": {"name": "HSE06, without phonons or spin–orbit coupling", "program": "dft", "known_error": "We have no test on such magnets, and in our tests on 44 magnetic insulators of 3d metals HSE06 missed the measured gap by 0.7 eV on average."}, "notes": ["Whether the gap is direct is judged in the zone of the magnetic cell, which is twice as large as the crystal's primitive cell and folds its bands.", "The remaining notes are on the crystal's structure and ground state.", "r²SCAN can choose the wrong magnetic order, or give one to a crystal that really has none."], "structure": {"origin_choice": 2, "cell": {"a": 7.739, "b": 9.01, "c": 9.672}, "sites": [["Ag", "16f", 0.125, 0.4, 0.125], ["Cl", "8a", 0.125, 0.125, 0.125], ["F", "16g", 0.125, 0.125, 0.4842]], "relaxed_in": "r²SCAN", "starting_structure": "a calculated one from the Alexandria database"}, "values": {"band_gap_eV": 0.9, "gap_type": "indirect", "least_direct_gap_eV": 0.96, "sizes_of_the_largest_moments_within_atomic_spheres_μB": {"Ag": 0.27, "Cl": 0.19}}, "ground_state": {"method": "r²SCAN", "program": "dft", "energy_above_hull_meV_per_atom": 10, "band_gap_eV": 0.11, "magnetic_order": "antiferromagnetic"}, "run_times": {"this_property": ["HSE06 single point with band energies, 3 runs (20 atoms, 24 k-points, spin-polarised): from 68 s (bands at 6 k-points) to 2.2 min (bands at 9 k-points) on 16 vCPUs (Intel Xeon), summing to 5.0 min.", "PBEsol+U single point (20 atoms, 8 k-points, spin-polarised): 15 s on 4 vCPUs (Intel Xeon).", "HSE06 single point (20 atoms, 24 k-points, spin-polarised): 52 s on 16 vCPUs (Intel Xeon).", "Together these used 96 vCPU-minutes."]}}